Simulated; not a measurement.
{"formula": "K3Ta2AsS11", "space_group": "Cc", "property": "surface energy and band edges", "of": {"face": "(1 1 1)", "terminations": ["K, with K at 0.24 Å and S at 0.45 Å beneath it as cut", "KS3, with S at 0.32 Å beneath it as cut"]}, "method": {"name": "r²SCAN on a slab", "program": "dft"}, "notes": ["The slab's two sides differ, so its energy and stress are their means, and any pair of numbers is in the order of the terminations.", "The slab is bare and stoichiometric. A learned potential (PET-OMat) chose its cut.", "The values leave out spin–orbit coupling.", "The remaining notes are on the crystal's structure and ground state.", "The gap in r²SCAN is typically 20 to 30% too narrow, by our tests."], "caution": "Some of these results are doubtful; see the notes after them.", "values": {"mean_surface_energy_J_per_m2": null, "ionisation_energy_eV": null, "electron_affinity_eV": null}, "structure": {"cell": {"a": 14.444, "b": 12.679, "c": 9.607, "beta": 99.81}, "sites": [["K", "4a", 0, 0.0661, 0], ["K", "4a", 0.1236, 0.413, 0.7592], ["K", "4a", 0.2455, 0.0709, 0.6598], ["Ta", "4a", 0.1998, 0.23, 0.2801], ["Ta", "4a", 0.3892, 0.2914, 0.098], ["As", "4a", 0.4626, 0.1496, 0.8344], ["S", "4a", 0.0368, 0.1667, 0.6865], ["S", "4a", 0.0974, 0.3024, 0.0721], ["S", "4a", 0.1176, 0.3488, 0.4263], ["S", "4a", 0.1327, 0.0803, 0.3324], ["S", "4a", 0.2048, 0.2047, 0.0263], ["S", "4a", 0.3028, 0.4562, 0.0386], ["S", "4a", 0.3077, 0.4066, 0.2444], ["S", "4a", 0.3315, 0.2506, 0.4795], ["S", "4a", 0.3668, 0.1666, 0.3103], ["S", "4a", 0.4001, 0.3104, 0.844], ["S", "4a", 0.4066, 0.0993, 0.0324]], "relaxed_in": "r²SCAN", "starting_structure": "a measured one from the Crystallography Open Database", "slab": {"atoms": 102, "thickness_A": 19.0, "surface_cell": {"a": 9.61, "b": 14.43, "gamma": 99.9}}}, "ground_state": {"method": "r²SCAN", "program": "dft", "energy_above_hull_meV_per_atom": 0, "magnetic_order": "none"}, "notes_on_the_results": {"notes": ["As cut, the slab has an electric field inside, from a polar cut or from charge that passes between its sides, and it wasn't relaxed. Another termination of this face needn't have one. Such a field tilts a slab's levels, and makes its energy depend on its thickness. So its figures are unreliable, and none is given as a value.", "The cut breaks 12.4 K–S (3.24 to 3.95 Å) and 0.7 K–As (3.44 Å) bonds per nm², besides 1.5 K–S (4.00 to 4.04 Å) contacts, for the two new faces together.", "The remaining notes are on the crystal's structure and ground state.", "Its volume ends 5% larger than in the measured structure from which it began, which is beyond the usual error."], "on_the_method": {"known_error": "None applies, since it gives no value."}}, "run_times": {"this_property": ["The learned potential PET-OMat, first guess at the structure, which DFT may not use (34 atoms): 16 s on 4 vCPUs (AMD EPYC).", "The learned potential PET-OMat, screening and relaxations of candidate slabs, 4 runs (at most 128 atoms): from 81 s (1 face) to 8.2 min (13 faces) on 16 vCPUs, summing to 13 min.", "r²SCAN relaxation in a fixed cell, 6 runs (4 k-points, cell with vacuum): from 67 s (68 atoms, 8 steps) to 3.1 min (102 atoms, 11 steps) on 16 vCPUs (Intel Xeon), summing to 12 min.", "r²SCAN single point, 26 runs: from 18 s (34 atoms, 24 k-points) to 11 min (102 atoms, 36 k-points, cell with vacuum) on 16 vCPUs (Intel Xeon), summing to 74 min.", "r²SCAN single point with band energies, 3 runs (102 atoms, bands at 14 k-points, cell with vacuum): from 3.8 min to 4.7 min (both of those: 6 k-points) on 16 vCPUs (Intel Xeon), summing to 13 min.", "r²SCAN single point with band energies, 2 runs (34 atoms, 12 k-points, bands at 1 k-point): 49 s each on 4 vCPUs (Intel Xeon).", "HSE06 single point with band energies (34 atoms, 12 k-points, bands at 3 k-points): 68 s on 32 vCPUs (Intel Xeon).", "HSE06 single point, 3 runs (68 atoms, cell with vacuum): from 1.7 min (2 k-points) to 5.1 min (4 k-points) on 16 vCPUs (Intel Xeon), summing to 9.5 min.", "Together these used 33 vCPU-hours.", "These runs were for 8 cuts of its faces together."]}}